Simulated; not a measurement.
{"formula": "Ga2GeSb", "space_group": "I-42d", "property": "band gap", "method": {"name": "HSE06, without phonons or spin–orbit coupling, but for the values that name the coupling", "program": "dft", "known_error": "In our tests HSE06 closed several narrow gaps, of up to 0.3 eV, and an optical one of 0.75 eV. A zero can also be false where the real crystal has a lower symmetry."}, "values": {"band_gap_eV": 0.0, "band_gap_with_spin_orbit_eV": 0.0}, "structure": {"cell": {"a": 5.89, "c": 11.739}, "sites": [["Ga", "8d", 0.2208, 0.25, 0.125], ["Ge", "4a", 0, 0, 0], ["Sb", "4b", 0, 0, 0.5]], "relaxed_in": "r²SCAN+rVV10", "starting_structure": "a calculated one from the Alexandria database"}, "ground_state": {"method": "r²SCAN+rVV10", "program": "dft", "energy_above_hull_meV_per_atom": 92, "band_gap_eV": 0.0, "band_gap_with_spin_orbit_eV": 0.0, "magnetic_order": "none"}, "notes_on_the_results": {"notes": ["When HSE06 is made self-consistent with spin–orbit coupling, there is still no gap."]}, "run_times": {"this_property": ["HSE06 single point with band energies (8 atoms, 75 k-points, bands at 9 k-points): 22 s on 16 vCPUs (AMD EPYC).", "r²SCAN+SOC single point with band energies (8 atoms, 147 k-points, with a search for the band edges over many further k-points): 30 s on 16 vCPUs (AMD EPYC).", "HSE06+SOC single point with band energies (8 atoms, 75 k-points, bands at 3 k-points): 1.9 min on 32 vCPUs (Intel Xeon).", "r²SCAN single point, 2 runs (8 atoms): 12 s (75 k-points) and 15 s (432 k-points) on 4 vCPUs (Intel Xeon).", "r²SCAN single point with band energies (8 atoms, 245 k-points, bands at 105 k-points): 28 s on 4 vCPUs (AMD EPYC).", "Together these used 78 vCPU-minutes."]}}